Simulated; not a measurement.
{"material": "amorphous Ge₃₀In₁₉Te₃₆S₁₅", "family": "selector and phase-change alloys", "design": {"base": "Te", "second": "S", "second_percent": 15, "third": "In", "third_percent": 19, "fourth": "Ge", "fourth_percent": 30}, "nominal_atomic_percent": {"Ge": 30.0, "In": 19.0, "S": 15.0, "Te": 36.0}, "method": "One cell of this glass, which learned potentials quenched from the melt and DFT then relaxed. One cell's values scatter about the glass's. The melts were cooled under a load, which was chosen to bring six trial glasses near their measured densities. So fast a quench leaves more disorder than a real glass has, and the composition may really crystallise or unmix. VASP then calculated the cells in r²SCAN+rVV10 at one k-point, without spin. A cell counts as relaxed if no force is over 0.15 eV/Å. A learned potential proposes how the ions follow a strain or a field, and directions in which it slides are pinned. That can leave one cell's modulus a fifth too high. The moduli are Voigt's averages, an upper bound. Neighbours are counted within 0.4 Å of the sum of their covalent radii but not across four-membered rings, and their means are over the atoms. The mean bond length averages each kind of bond's median. The formation energy is from the elements' crystals and molecules, whose runs had their own cutoff and k-meshes, with no correction. The electrons' responses are plain r²SCAN's. The spectrum is of independent electrons on a finer mesh, with the empty bands raised by HSE06's shift. Tauc's line is fitted where α is 100,000 to 400,000 per cm. The index is at 1550 nm, from that spectrum alone. The index leaves out the defects' absorption, below the Tauc gap or under 0.25 eV in r²SCAN. A nearly gapless cell's index can be a fifth from the others'.", "check_against_measurements": {"summary": "Against measurements on chalcogenide films and glasses, this method's mean error, and its root-mean-square error in a change, were: density 3% low and 4% (32 cases, and 1 with no value); Young's modulus 14% low and 20% (32 cases); index 7% high and 11% (18 cases); dielectric constant κ 4% high and 24% (8 cases, and 2 with no value); Tauc gap 22% low and 29% (27 cases). Over amorphous materials of all sorts, they were 1% high and 2% for 50 bond lengths, and 1% high and 13% for 53 coordination numbers. Between like materials the Tauc gap did no better than predicting no change. There were too few cases to judge dielectric constant κ. No formation energy or thermal conductivity was compared.", "properties": {"density": {"bar": "met", "least_change_taken_as_resolved": "10%"}, "Young's modulus": {"bar": "missed, with an error in a change of 20%, against a bar of 13% and 44% for predicting no change", "least_change_taken_as_resolved": "22%"}, "refractive index": {"bar": "missed, with an error in a change of 11%, against a bar of 3.5% and 22% for predicting no change", "least_change_taken_as_resolved": "13%"}, "mean bond length": {"bar": "missed, with an error in a change of 2.7% among films, against a bar of 2% and 22% for predicting no change", "least_change_taken_as_resolved": "4%"}, "mean coordination number": {"bar": "missed, with an error in a change of 13% (15% among films), against a bar of 10% and 69% for predicting no change", "least_change_taken_as_resolved": "17%"}}, "failed": {"Tauc gap, between like materials": "an error in a change of 29%, against a bar of 9% and 24% for predicting no change"}}, "atoms_in_the_cell": {"Ge": 29, "In": 18, "S": 15, "Te": 35}, "density_g_per_cm3": 5.283, "youngs_modulus_gpa": 32.383, "mean_coordination": 3.175, "mean_bond_length_angstrom": 2.709, "formation_energy_ev_per_atom": -0.154, "bulk_modulus_gpa": 24.685, "shear_modulus_gpa": 12.636, "failures": [], "structure_from_the_learned_potential": {"cubic_cell_side_angstrom": 14.118, "positions_angstrom": {"Ge": [[10.834, 6.622, 9.254], [5.277, 5.032, 2.039], [0.064, 3.184, 1.89], [7.928, 2.557, 4.566], [12.715, 11.469, 8.494], [1.447, 2.961, 7.97], [13.114, 13.726, 11.129], [0.928, 6.679, 2.506], [11.252, 7.939, 5.39], [2.676, 4.482, 4.925], [1.32, 6.878, 11.928], [10.791, 5.347, 3.617], [13.411, 9.495, 11.73], [1.632, 9.689, 8.668], [13.207, 0.181, 13.604], [7.317, 7.085, 9.733], [3.297, 4.112, 0.773], [10.348, 10.631, 13.789], [3.793, 5.354, 9.636], [6.966, 2.93, 0.374], [12.636, 11.44, 4.662], [4.867, 11.089, 4.539], [0.419, 13.391, 1.403], [5.405, 9.526, 2.563], [5.192, 1.471, 9.526], [7.882, 12.346, 13.432], [11.507, 7.82, 11.375], [8.52, 5.111, 7.096], [0.412, 6.801, 9.541]], "In": [[13.553, 7.028, 6.427], [9.286, 0.018, 7.394], [1.465, 11.125, 2.462], [3.01, 2.932, 12.472], [11.06, 1.111, 2.675], [8.623, 11.396, 3.789], [6.659, 8.64, 6.557], [8.732, 1.086, 10.84], [4.67, 14.048, 2.744], [12.788, 7.035, 0.964], [5.653, 6.729, 11.939], [5.568, 1.171, 5.369], [11.258, 3.014, 13.516], [6.617, 11.753, 9.667], [8.909, 6.285, 0.193], [13.722, 13.716, 5.488], [3.331, 11.593, 13.106], [2.046, 13.295, 8.767]], "S": [[13.528, 8.835, 8.878], [13.697, 0.739, 3.015], [11.54, 3.635, 1.938], [1.296, 5.204, 0.685], [8.825, 12.926, 9.77], [8.99, 5.465, 9.864], [10.421, 7.035, 1.998], [1.875, 4.747, 10.933], [11.031, 0.487, 0.177], [3.024, 12.358, 4.069], [6.479, 6.288, 7.644], [9.928, 7.154, 7.172], [8.82, 3.971, 13.415], [13.95, 2.347, 13.674], [0.748, 11.572, 7.35]], "Te": [[10.998, 10.506, 6.462], [7.389, 12.716, 5.86], [1.4, 11.626, 11.072], [5.591, 3.967, 11.396], [7.887, 8.698, 4.043], [2.882, 2.59, 2.883], [0.012, 9.389, 4.09], [6.744, 0.71, 12.791], [6.225, 7.151, 0.581], [2.873, 14.086, 0.29], [9.177, 8.416, 12.434], [8.067, 1.295, 2.248], [1.444, 1.445, 10.321], [10.41, 2.049, 5.339], [4.775, 13.181, 8.121], [11.047, 12.105, 2.663], [4.098, 9.649, 6.511], [2.913, 9.481, 0.766], [5.946, 10.86, 12.234], [7.642, 2.213, 8.462], [12.386, 5.635, 12.575], [11.35, 1.967, 10.86], [3.541, 8.252, 11.001], [11.442, 11.379, 11.363], [6.655, 11.846, 1.69], [12.77, 4.993, 8.619], [8.159, 9.522, 8.785], [1.928, 0.897, 6.241], [12.895, 9.793, 0.285], [3.693, 6.636, 3.55], [2.085, 6.819, 7.486], [0.009, 4.935, 4.378], [12.129, 0.01, 7.846], [8.065, 5.162, 4.114], [4.141, 3.194, 7.725]]}}, "structure_relaxed_by_dft": {"cubic_cell_side_angstrom": 14.205, "positions_angstrom": {"Ge": [[10.892, 6.648, 9.316], [5.425, 4.789, 2.11], [0.053, 3.307, 1.892], [7.909, 2.57, 4.725], [12.78, 11.798, 8.614], [1.636, 3.224, 7.107], [13.172, 14.029, 11.089], [0.988, 6.894, 2.452], [11.372, 8.041, 5.453], [2.385, 4.283, 4.845], [1.372, 6.932, 12.104], [10.858, 5.314, 3.627], [13.356, 9.671, 11.845], [1.641, 9.955, 8.819], [13.3, 0.25, 13.635], [7.289, 7.036, 9.793], [3.344, 3.988, 0.824], [10.357, 10.609, 13.946], [3.764, 5.235, 9.867], [7.011, 2.861, 0.438], [12.779, 11.536, 4.704], [4.939, 11.067, 4.504], [0.308, 13.413, 1.399], [5.665, 9.525, 2.55], [5.21, 1.469, 9.575], [8.072, 12.321, 13.435], [11.532, 7.86, 11.465], [8.642, 5.155, 7.076], [0.47, 6.952, 9.671]], "In": [[13.722, 7.174, 6.544], [9.366, 0.148, 7.355], [1.562, 11.176, 2.439], [2.5, 2.698, 12.723], [11.111, 1.158, 2.689], [8.727, 11.5, 3.855], [6.566, 8.611, 6.564], [8.788, 1.031, 10.865], [4.917, 0.014, 2.471], [12.896, 7.098, 1.052], [5.653, 6.602, 12.1], [5.35, 1.224, 5.334], [11.25, 3.12, 13.569], [6.696, 11.83, 9.676], [8.967, 6.326, 0.211], [13.857, 13.862, 5.409], [3.343, 11.598, 13.128], [2.064, 13.565, 8.948]], "S": [[13.685, 8.949, 8.92], [13.755, 0.797, 2.996], [11.521, 3.677, 1.948], [1.442, 5.246, 0.728], [8.937, 12.995, 9.675], [9.038, 5.481, 9.894], [10.493, 7.071, 2.025], [1.826, 4.78, 11.17], [11.143, 0.588, 0.106], [3.267, 12.46, 3.883], [6.539, 6.275, 7.655], [10.04, 7.223, 7.217], [8.781, 3.981, 13.519], [14.071, 2.425, 13.77], [0.717, 11.794, 7.548]], "Te": [[11.149, 10.614, 6.516], [7.423, 12.939, 5.823], [1.349, 11.702, 11.134], [5.474, 3.817, 11.676], [7.988, 8.756, 4.114], [2.715, 2.423, 2.916], [0.14, 9.521, 4.195], [6.891, 0.646, 12.903], [6.226, 7.042, 0.749], [2.779, 14.116, 0.215], [9.159, 8.422, 12.517], [8.197, 1.281, 2.369], [1.099, 1.621, 10.32], [10.456, 2.196, 5.429], [4.781, 13.222, 8.147], [11.164, 12.236, 2.704], [3.942, 9.512, 6.284], [2.97, 9.498, 0.735], [6.011, 10.935, 12.267], [7.66, 2.25, 8.555], [12.468, 5.696, 12.738], [11.363, 2.089, 10.857], [3.646, 8.284, 11.199], [11.37, 11.491, 11.59], [6.853, 11.834, 1.634], [12.923, 5.116, 8.695], [8.101, 9.497, 8.788], [2.111, 0.692, 6.204], [12.942, 9.864, 0.341], [4.17, 6.108, 4.159], [2.169, 6.728, 7.631], [14.108, 5.179, 4.303], [12.291, 0.205, 7.769], [8.077, 5.202, 4.168], [4.217, 3.286, 7.814]]}}, "run_times": ["melt and quench on a learned NEP in LAMMPS, and an anneal on PET-MAD-S 1.6, 6 runs (97 to 103 atoms): 992 to 1,169 s each on 4 vCPUs (AMD EPYC).", "r²SCAN+rVV10 relaxation in VASP, 6 runs (97 to 103 atoms): 574 to 1,486 s each on 16 vCPUs (AMD EPYC, Intel Xeon).", "r²SCAN response to a field in VASP, with no result, 2 runs: 75 to 152 s each on 16 vCPUs (AMD EPYC, Intel Xeon).", "r²SCAN+rVV10 elastic constants in VASP, 6 runs (97 to 103 atoms): 818 to 1,232 s each on 16 vCPUs (AMD EPYC, Intel Xeon).", "HSE06 levels in VASP, 4 runs (97 to 103 atoms): 165 to 239 s each on 16 vCPUs (AMD EPYC, Intel Xeon).", "r²SCAN optical spectrum in VASP, 4 runs (97 to 103 atoms): 454 to 746 s each on 16 vCPUs (AMD EPYC, Intel Xeon).", "r²SCAN response to a field in VASP, 2 runs (97 to 103 atoms): 1,612 to 2,913 s each on 16 vCPUs (AMD EPYC, Intel Xeon).", "r²SCAN+rVV10 force constants in VASP, 2 runs (97 to 103 atoms): 503 to 790 s each on 16 vCPUs (AMD EPYC)."]}